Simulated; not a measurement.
{"formula": "WCr", "space_group": "Imma", "property": "relaxed structure and formation energy", "method": {"name": "r²SCAN", "program": "dft", "known_error": "On magnetic metals in our tests, it missed measured formation enthalpies by 0.08 eV per atom and volumes by 2% on average. Its competing phases and elements may have used any of our builds. Put on one zero, their energies agreed within 0.13 meV per atom in nine of ten, but about one magnetic run in fifty ended in another state."}, "notes": ["A learned potential took the relaxation's first steps, and DFT finished it. No distortion of lower symmetry was looked for, except any that an order of spins or orbitals brings, so the crystal may be unstable against one.", "The values with spin–orbit coupling rest on a further run, with no atom moved and the spins started along c. All the others leave it out.", "The hull is built from a list of measured and predicted phases of these elements, in the same method. Most of those were relaxed by a learned potential and then loosely by DFT, which in a few left the potential's cell as it was.", "In our tests the cohesive energies of 22 transition metals missed by 0.4 eV per atom on average, and a compound carries its elements' errors in proportion.", "The states at the Fermi level are averaged over about 0.1 eV.", "The formation energy is relative to bcc W and antiferromagnetic bcc Cr.", "r²SCAN puts the magnetic metals Cr, Fe and Co too low in energy beside many of their compounds, so one that has been made can seem unstable, most of all where that element is among its competing phases. In our tests, the formation energies of CoSb, Co₂P, Zr₂Co, HfCo₂, FeGe, FeSi and Cr₃Si lay about 0.1 to 0.2 eV per atom above measured ones, but those of Pt's alloys with Cr or Fe (CrPt₃, FePt, FePt₃ and Fe₃Pt) lay about as far below.", "r²SCAN can give a metal moments that are too large, or that the real one lacks, and can choose the wrong order."], "caution": "Some of these results are doubtful; see the notes after them.", "values": {"formation_energy_eV_per_atom": 0.183, "energy_above_hull_meV_per_atom": 183, "cohesive_energy_eV_per_atom": 5.54, "band_gap_eV": 0.0, "states_at_fermi_level_per_eV_per_atom": 0.31, "unenhanced_sommerfeld_coefficient_mJ_per_K2_per_mol_of_atoms": 0.74, "density_g_per_cm3": 14.04, "volume_Å3_per_atom": 13.94, "magnetic_order": "antiferromagnetic", "kind_of_order_is_decided_in_this_method": true, "net_moment_μB_per_formula_unit": 0.0, "formation_energy_with_spin_orbit_eV_per_atom": 0.193, "band_gap_with_spin_orbit_eV": 0.0, "states_at_fermi_level_with_spin_orbit_per_eV_per_atom": 0.31, "dimensions_of_bonding": 3, "is_polar": false, "nearest_neighbours_Å": {"W–Cr": 2.62}, "neighbours": {"W": "8 Cr (6 at 2.62 and 2 at 3.04 Å) and 6 W (2 at 2.65, 2 at 3.01 and 2 at 3.04 Å)", "Cr": "8 W (6 at 2.62 and 2 at 3.04 Å) and 6 Cr (2 at 2.63, 2 at 3.03 and 2 at 3.04 Å)"}, "lowest_mixture_of_other_formulas": [{"formula": "Cr", "share_of_atoms": 0.5}, {"formula": "W", "share_of_atoms": 0.5}], "energy_above_that_mixture_meV_per_atom": 183}, "structure": {"cell": {"a": 3.036, "b": 4.277, "c": 8.588}, "sites": [["W", "4e", 0, 0.25, 0.1234], ["Cr", "4e", 0, 0.25, 0.625]], "relaxed_in": "r²SCAN", "before_relaxation": {"source": "a calculated one from the Alexandria database", "space_group": "Imma", "cell": {"a": 3.047, "b": 4.273, "c": 8.604}, "sites": [["W", "4e", 0, 0.25, 0.1213], ["Cr", "4e", 0, 0.25, 0.6271]]}}, "notes_on_the_results": {"notes": ["Another structure of this formula, one from Alexandria in space group Pm-3m, lies 39 meV per atom below the crystal. That structure has a formation energy of 0.144 eV per atom and 13.6 Å³ per atom, and is listed with 2 atoms in its primitive cell. On its own mesh of k-points, that structure's gap is zero in r²SCAN."]}, "run_times": {"relaxation_and_ground_state": ["The learned potential PET-OMat, first guess at the structure, which DFT may not use (4 atoms): 8 s on 4 vCPUs (Intel Xeon).", "r²SCAN single point, 17 runs: from 6 s (4 atoms, 576 k-points, light settings) to 30 s (8 atoms, 240 k-points, spin-polarised, light settings) on 4 vCPUs, summing to 4.8 min.", "r²SCAN single point, 3 runs (8 atoms, spin-polarised): from 8 s (256 k-points, light settings) to 12 s (800 k-points) on 16 vCPUs (Intel Xeon), summing to 31 s.", "r²SCAN relaxation, 2 runs (4 atoms, 648 k-points): 10 s (5 steps) and 11 s (7 steps) on 4 vCPUs (Intel Xeon).", "r²SCAN relaxation, 5 runs: from 10 s (8 atoms, 324 k-points, spin-polarised, 6 steps) to 27 s (8 atoms, 800 k-points, spin-polarised, 5 steps) on 16 vCPUs (Intel Xeon), summing to 70 s.", "r²SCAN single point with band energies (8 atoms, 800 k-points, bands at 345 k-points, spin-polarised): 16 s on 16 vCPUs (Intel Xeon).", "r²SCAN single point with density of states (8 atoms, 216 k-points, 1,728-point k-mesh for the density of states, spin-polarised): 7 s on 16 vCPUs (Intel Xeon).", "r²SCAN+SOC single point with density of states (8 atoms, 216 k-points, 1,728-point k-mesh for the density of states): 48 s on 16 vCPUs (Intel Xeon).", "Together these used 67 vCPU-minutes."]}}